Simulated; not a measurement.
{"formula": "BaAcTcN4", "space_group": "P2_1/m", "property": "band gap", "method": {"name": "HSE06, without phonons or spin–orbit coupling, but for the values that name the coupling", "program": "dft", "known_error": "In our tests on 150 semiconductors to which it gave 1 to 4 eV, HSE06 missed the measured gap by 0.3 eV on average, and was up to about 1 eV too narrow in ionic ones."}, "notes": ["HSE06's band edges were sought on its k-mesh, at points where the ground state's bands lie at or near their edges, and where its own levels pointed to a narrower gap. So a place that symmetry doesn't fix is usually taken from those bands, and is only rough.", "The change that spin–orbit coupling makes to the gap is from HSE06 made self-consistent with it.", "Coordinates of k are in the reciprocal axes of the conventional cell."], "structure": {"cell": {"a": 6.296, "b": 5.904, "c": 7.58, "beta": 106.76}, "sites": [["Ba", "2e", 0.218, 0.25, 0.4307], ["Ac", "2e", 0.2753, 0.25, 0.9476], ["Tc", "2e", 0.7337, 0.25, 0.8099], ["N", "2e", 0.9027, 0.25, 0.0451], ["N", "2e", 0.919, 0.25, 0.667], ["N", "4f", 0.4474, 0.5072, 0.2281]], "relaxed_in": "r²SCAN", "starting_structure": "a calculated one from the Alexandria database"}, "values": {"band_gap_eV": 2.78, "gap_type": "indirect", "valence_top_at": "near k = (0.23, 0.35, −0.21)", "conduction_bottom_at": "Γ", "least_direct_gap_eV": 2.92, "least_direct_gap_at": "near k = (0.23, 0.06, −0.01)", "band_gap_with_spin_orbit_eV": 2.77, "least_direct_gap_with_spin_orbit_eV": 2.9}, "ground_state": {"method": "r²SCAN", "program": "dft", "energy_above_hull_meV_per_atom": 0, "band_gap_eV": 2.13, "band_gap_with_spin_orbit_eV": 2.12, "magnetic_order": "none"}, "run_times": {"this_property": ["HSE06 single point with band energies, 2 runs (14 atoms): 12 s (18 k-points, bands at 2 k-points) and 71 s (36 k-points, bands at 9 k-points) on 16 vCPUs.", "HSE06+SOC single point with band energies (14 atoms, 18 k-points, bands at 2 k-points): 7.2 min on 32 vCPUs (Intel Xeon).", "Together these used 4.2 vCPU-hours."]}}